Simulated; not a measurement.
{"formula": "Cs2HgCl4", "space_group": "Pnma", "property": "relaxed structure and ground state", "method": {"name": "B3LYP", "program": "dft", "in_general": "The crystal is relaxed with density functional theory in a plane-wave PAW code, using B3LYP, a hybrid functional that was fitted to molecules, with a fifth of exact exchange, with spin. DFT starts from a learned potential's guess (PET-MAD or PET-OMat) where that lies near the starting structure, and from the starting structure too where the guess goes far. A few collinear magnetic orders are tried wherever a moment survives, and the relaxation keeps the starting symmetry unless such an order lowers it. All this is at 0 K, for perfectly ordered crystals, without zero-point energy, spin–orbit coupling, a Hubbard U or long-range dispersion forces. Here r²SCAN relaxes each crystal first and searches its magnetic orders. B3LYP then relaxes it again on a coarser k-mesh, and its energy is corrected to the usual mesh by the change that r²SCAN shows between the two. In HSE06, where we tested it, that leaves an error of about 2 meV per atom in an insulator, and up to 20 in a metal. Where both functionals give a crystal no moments and a gap of over 0.15 eV, and r²SCAN shows that the coarser mesh displaces its structure, that is corrected in the same way."}, "structure": {"cell": {"a": 10.103, "b": 7.967, "c": 14.409}, "sites": [["Cs", "4c", 0.015, 0.25, 0.1857], ["Cs", "4c", 0.3803, 0.25, 0.938], ["Hg", "4c", 0.2875, 0.25, 0.5744], ["Cl", "4c", 0.0335, 0.25, 0.9275], ["Cl", "4c", 0.1839, 0.25, 0.4097], ["Cl", "8d", 0.178, 0.5062, 0.6472]], "relaxed_in": "B3LYP", "starting_structure": "a calculated one from the Materials Project", "before_relaxation": {"space_group": "Pnma", "cell": {"a": 9.948, "b": 7.573, "c": 13.672}, "sites": [["Cs", "4c", 0.0157, 0.25, 0.1773], ["Cs", "4c", 0.3851, 0.25, 0.9252], ["Hg", "4c", 0.2881, 0.25, 0.5756], ["Cl", "4c", 0.0354, 0.25, 0.9144], ["Cl", "4c", 0.1788, 0.25, 0.4069], ["Cl", "8d", 0.1754, 0.5139, 0.6519]]}}, "values": {"volume_Å3_per_atom": 41.42, "density_g_per_cm3": 3.48, "formation_energy_eV_per_atom": -1.566, "band_gap_eV": 4.57, "least_direct_gap_eV": 4.57, "magnetic_order": "none"}, "notes_on_the_results": {"notes": ["Relaxed Cs₂HgCl₄: space group Pnma, 28 atoms in the primitive cell, 41.42 Å³ per atom, 3.48 g/cm³", "Neighbours: Cs1 has 9 Cl (7 at 3.62 to 3.72 and 2 at 4.33 Å). Cs2 has 8 Cl at 3.51 to 4.06 Å. Hg has 4 Cl (1 at 2.49, 2 at 2.55 and 1 at 2.59 Å) [HgCl₄ tetrahedron, angles 102 to 116°]. Cl1 has 1 Hg at 2.49 Å and 4 Cs (1 at 3.51, 1 at 3.72 and 2 at 4.33 Å). Cl2 has 1 Hg at 2.59 Å and 5 Cs at 3.62 to 4.06 Å. Cl3 has 1 Hg at 2.55 Å and 4 Cs at 3.63 to 3.84 Å.", "Formation energy: −1.566 eV per atom, from bcc Cs (space group Im-3m), solid Hg (space group R-3m) and Cl₂ molecules.", "Magnetism: no moments.", "r²SCAN had relaxed the crystal to 36.67 Å³ per atom.", "Band gap (B3LYP): 4.57 eV, direct, at Γ. On this structure r²SCAN's gap is 3.48 eV, and direct."]}, "run_times": {"this_calculation": ["The learned potential PET-MAD, first guess at the structure, which DFT may not use (28 atoms): 12 s on 4 vCPUs (AMD EPYC).", "r²SCAN single point, 2 runs (28 atoms): 25 s (4 k-points) and 66 s (12 k-points, spin-polarised) on 4 vCPUs (Intel Xeon).", "r²SCAN single point (28 atoms, 36 k-points): 10 s on 16 vCPUs (AMD EPYC).", "r²SCAN relaxation, 2 runs (28 atoms): 16 s (12 k-points, 7 steps) and 17 s (54 k-points, 2 steps) on 16 vCPUs (AMD EPYC).", "B3LYP relaxation (28 atoms, 4 k-points, 6 steps): 2.4 min on 16 vCPUs (Intel Xeon).", "r²SCAN single point with band energies, 2 runs (28 atoms, 12 k-points): 12 s (bands at 4 k-points) and 41 s (bands at 28 k-points) on 16 vCPUs.", "B3LYP single point (28 atoms, 4 k-points): 14 s on 32 vCPUs (AMD EPYC).", "Together these used 79 vCPU-minutes."]}}